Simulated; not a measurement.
{"formula": "Mg3(TeO3)2Br2", "space_group": "C2/m", "property": "orbital make-up of the electronic states", "method": {"name": "r²SCAN+rVV10, with Löwdin's projections of the states", "program": "our DFT code", "known_error": "In our tests on 61 crystals, our DFT code and VASP agreed within 0.05 eV on a centre and 1 point on a share nine times in ten, but another choice of orbitals often changes a share by 10 to 60% of itself, and typically moves a centre by 0.1 eV, or by 0.3 for an early metal's d and 0.7 for a metal's p."}, "notes": ["Our DFT code projects the states on free atoms' orbitals, made orthogonal by Löwdin's method, and our own script averages over energy, so counts and shares are approximate.", "A shell's centre is the mean energy of the middle 80% of its filled states, over all its element's atoms, and its marks are the means around their 10% and 90% points. Its count includes its share of the bonds, so a formally empty shell has one too.", "What a shell has below the lowest energy that is counted, as in the 2s bands of N, O and F, is left out, so its count can be short.", "Energies are from the valence-band top, and states are counted down to −12 eV, or −17 for Te 5s. A shell may have gaps between its marks, so its centre is a mean and needn't be a level. Weight in a distant band can pull a mark far out, and the centre too.", "The shares of the highest filled and the lowest empty state are means over any states that are degenerate with them. Those within 0.3 eV can differ, since a flatter band nearby can outweigh that state.", "The rest of the states lies in shells that aren't named, such as most elements' outer s, or in no orbital, as between the atoms. Most metals' empty p shells aren't projected on, so their neighbours' counts and shares take in part of that weight.", "These states are calculated without spin–orbit coupling, which would split Br 4p and Te 5p.", "The remaining notes are on the crystal's structure and ground state.", "The gap in r²SCAN+rVV10 is typically 20 to 30% too narrow, by our tests."], "structure": {"cell": {"a": 9.495, "b": 6.49, "c": 8.055, "beta": 112.03}, "sites": [["Mg", "2a", 0, 0, 0], ["Mg", "4i", 0.4375, 0, 0.1456], ["Te", "4i", 0.1495, 0, 0.7336], ["Br", "4i", 0.2774, 0, 0.3559], ["O", "4i", 0.3562, 0, 0.8714], ["O", "8j", 0.0839, 0.1951, 0.862]], "relaxed_in": "r²SCAN+rVV10", "starting_structure": "a calculated one, made by putting other elements into a structure from the Materials Project or the Crystallography Open Database and relaxing it with the learned potential PET-OMat"}, "values": {"filled_shells": {"Te 5s": {"electrons_per_atom": 1.3, "centre_eV": -8.08, "lower_mark_eV": -9.7, "upper_mark_eV": -1.0}, "Te 5p": {"electrons_per_atom": 1.9, "centre_eV": -4.05, "lower_mark_eV": -5.3, "upper_mark_eV": -1.3}, "Br 4p": {"electrons_per_atom": 5.7, "centre_eV": -0.81, "lower_mark_eV": -2.4, "upper_mark_eV": -0.2}, "O 2p": {"electrons_per_atom": 5.2, "centre_eV": -2.5, "lower_mark_eV": -5.3, "upper_mark_eV": -0.7}}, "shares_within_0.3_eV_of_the_valence_band_top_percent": {"Br 4p": 70, "O 2p": 24, "Te 5s": 3, "Te 5p": 2, "the rest": 1}, "shares_within_0.3_eV_of_the_conduction_band_bottom_percent": {"Te 5p": 59, "O 2p": 21, "Br 4p": 2, "the rest": 18}, "shares_of_the_highest_filled_state_percent": {"Br 4p": 61, "O 2p": 28, "Te 5s": 6, "Te 5p": 4, "the rest": 1}, "shares_of_the_lowest_empty_state_percent": {"Te 5p": 60, "O 2p": 20, "Br 4p": 1, "the rest": 19}}, "ground_state": {"method": "r²SCAN+rVV10", "program": "our DFT code", "energy_above_hull_meV_per_atom": 10, "magnetic_order": "none"}, "run_times": {"this_property": ["Our DFT code, r²SCAN+rVV10 single point with density of states (13 atoms, 100 k-points, 968-point k-mesh for the density of states): 14 s on 16 vCPUs (AMD EPYC)."]}}